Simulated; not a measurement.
{"material": "amorphous Tb₂Zr₂O₇ on GaN", "family": "amorphous insulators on GaN and silicon carbide", "design": {"channel": "GaN", "host": "Zr", "guest": "Tb", "share": 0.5, "nitrogen": 0}, "what": "one cell of amorphous Tb₂Zr₂O₇", "formula": "Tb18Zr18O63", "method": "Quenched from the melt with the learned potential PET-MAD, which also gave the vibrations, and relaxed with its cell in r²SCAN (our DFT code). The gap with vibrations is from one snapshot, so its difference from the gap at rest is noisy. A gap is at Γ. It passes over one filled level for every 20 anions, and up to as many empty ones that are spread over fewer than ten atoms. The optical permittivity is from r²SCAN in VASP.", "check_against_measurements": {"summary": "Barriers for holes were compared with 18 photoemission values from three groups, mostly of simple oxides on GaN. A change of insulator within one group's values was 0.63 eV off, against 1.03 eV for predicting no change, but among the metal oxides alone it was hardly better than predicting no change. Barriers for electrons failed the same check (1.6 eV off, no better than no change), and oxynitrides, the interface's own dipole and the other properties are unchecked.", "properties": {"barrier for holes": {"bar": "missed, with an error in a change of 0.63 eV, where 0.5 was allowed and predicting no change gives 1.03", "least_change_taken_as_resolved": "0.65 eV"}}, "failed": {"barrier for electrons": "an error in a change of 1.63 eV, against a bar of 0.50 and 1.60 for predicting no change"}}, "known_limit": "Against 12 measured cases on GaN and SiC, ten of this method's conduction edges were within about 0.8 eV, as often high as low. MgO's was about 3 eV too low, and that of an oxide of Al and Ti 1.5 eV too high. So a change in the barrier for electrons between insulators was no better than predicting none. Where our DFT code holds a lanthanide's 4f shell in the core, it uses pslibrary's PAW files with an added f projector. That projector was set by agreement with VASP, so a repeat in VASP isn't wholly independent.", "caveats": ["The learned potential treated Tb as Y. DFT has Tb with its 4f shell in the core, so the edges leave out any 4f levels.", "By our own rule, a cell is partly crystallised if its cations' strongest Bragg peak is over half a perfect crystal's. Glassy ones have 0.15 to 0.4 of it, and some lie between.", "The hybrid's gaps of these glasses can miss those of real films by about 2 eV either way. Silica's is 9.9 eV against a measured 8.9 (Afanas'ev and Stesmans, 2000), and MgO's barriers on GaN are 2.3 eV for holes and 0.1 for electrons, against a measured 1.2 and 2.8 (Supardan and colleagues, 2019)."], "quench_ps": 14.1, "partly_crystallised": false, "density_g_cm3": 6.464, "optical_permittivity_zz": 4.042, "gap_ev": {"r2scan": 4.067, "hse06": 5.102, "dielectric_dependent_pbe0": 5.831, "dielectric_dependent_pbe0_with_vibrations": 5.777}, "cations": {"Tb": {"anions_around": 6.667, "median_bond_angstrom": 2.299}, "Zr": {"anions_around": 6.389, "median_bond_angstrom": 2.132}}, "largest_force_left_ev_angstrom": 0.049, "structure_from_learned_potential": {"lattice_angstrom": [[11.227, 0.0, 0.0], [0.0, 11.227, 0.0], [0.0, 0.0, 11.227]], "sites_fractional": [["Tb", 0.1966, 0.956, 0.4577], ["O", 0.1184, 0.7513, 0.9029], ["O", 0.7441, 0.7929, 0.9898], ["Zr", 0.7974, 0.1489, 0.4121], ["Tb", 0.3979, 0.8562, 0.2296], ["Zr", 0.5152, 0.9782, 0.4846], ["Zr", 0.3688, 0.6864, 0.5239], ["Tb", 0.0808, 0.2614, 0.4624], ["O", 0.8927, 0.4529, 0.1935], ["O", 0.4162, 0.2879, 0.6586], ["O", 0.1678, 0.5088, 0.6802], ["Zr", 0.8493, 0.4519, 0.3748], ["O", 0.9448, 0.6088, 0.3944], ["O", 0.3846, 0.0464, 0.3076], ["O", 0.7618, 0.7342, 0.5157], ["Zr", 0.8636, 0.248, 0.1466], ["Zr", 0.353, 0.5942, 0.0702], ["O", 0.5398, 0.8275, 0.8357], ["Tb", 0.8549, 0.6585, 0.1352], ["Zr", 0.7818, 0.4886, 0.8819], ["O", 0.824, 0.8804, 0.7573], ["O", 0.024, 0.9633, 0.858], ["O", 0.2115, 0.5938, 0.4623], ["O", 0.1653, 0.9033, 0.2585], ["Zr", 0.1685, 0.8528, 0.7554], ["Tb", 0.1576, 0.7007, 0.3005], ["O", 0.4583, 0.1527, 0.8729], ["O", 0.97, 0.433, 0.5369], ["Zr", 0.0568, 0.6065, 0.5576], ["Tb", 0.5167, 0.1717, 0.2276], ["Tb", 0.0861, 0.4579, 0.1322], ["O", 0.2195, 0.4842, 0.9837], ["O", 0.83, 0.0855, 0.2507], ["O", 0.2402, 0.5174, 0.2268], ["Tb", 0.3549, 0.2988, 0.9742], ["Tb", 0.6241, 0.71, 0.3713], ["O", 0.0146, 0.2915, 0.0502], ["Tb", 0.6613, 0.8075, 0.6816], ["O", 0.5395, 0.2947, 0.0583], ["O", 0.1412, 0.1176, 0.3602], ["Tb", 0.451, 0.9667, 0.9432], ["O", 0.1146, 0.9806, 0.6363], ["O", 0.3193, 0.2349, 0.1491], ["O", 0.059, 0.7892, 0.4662], ["O", 0.9396, 0.8524, 0.0619], ["Zr", 0.0397, 0.1487, 0.9317], ["Zr", 0.8692, 0.3238, 0.6701], ["O", 0.2679, 0.7471, 0.6557], ["O", 0.8345, 0.1202, 0.0152], ["O", 0.0966, 0.0665, 0.0817], ["O", 0.2476, 0.3626, 0.429], ["O", 0.7058, 0.2857, 0.2415], ["Zr", 0.6355, 0.4283, 0.1507], ["O", 0.9243, 0.281, 0.3352], ["O", 0.7505, 0.342, 0.5056], ["Zr", 0.8844, 0.8131, 0.4229], ["Tb", 0.9292, 0.0235, 0.6762], ["O", 0.5696, 0.8904, 0.3276], ["O", 0.2006, 0.2071, 0.8826], ["O", 0.4894, 0.7515, 0.0823], ["O", 0.6948, 0.5634, 0.0423], ["O", 0.179, 0.25, 0.629], ["O", 0.7592, 0.349, 0.0159], ["O", 0.5979, 0.0474, 0.0676], ["O", 0.015, 0.7018, 0.705], ["O", 0.2904, 0.9535, 0.828], ["Zr", 0.5865, 0.6927, 0.9421], ["O", 0.796, 0.7953, 0.2678], ["Tb", 0.1356, 0.8708, 0.0613], ["Tb", 0.5575, 0.3163, 0.5243], ["O", 0.9266, 0.189, 0.7845], ["Tb", 0.0872, 0.5634, 0.8458], ["O", 0.4414, 0.6399, 0.3453], ["Tb", 0.7696, 0.9526, 0.1177], ["O", 0.9159, 0.1841, 0.5544], ["O", 0.9326, 0.4463, 0.7861], ["O", 0.5231, 0.7784, 0.5394], ["Zr", 0.3747, 0.4692, 0.3375], ["O", 0.7181, 0.3426, 0.7699], ["O", 0.9131, 0.6139, 0.9417], ["Zr", 0.9097, 0.7996, 0.8908], ["O", 0.266, 0.7349, 0.1339], ["O", 0.6949, 0.6209, 0.8009], ["O", 0.6112, 0.1374, 0.4257], ["O", 0.6223, 0.9872, 0.6189], ["O", 0.4297, 0.4955, 0.5288], ["O", 0.3222, 0.9729, 0.0864], ["O", 0.0432, 0.6446, 0.1555], ["Tb", 0.6563, 0.1989, 0.9324], ["O", 0.3145, 0.8117, 0.4095], ["O", 0.8564, 0.9808, 0.4777], ["Tb", 0.3069, 0.1265, 0.7204], ["O", 0.4542, 0.5647, 0.9274], ["O", 0.4627, 0.4888, 0.1663], ["Zr", 0.2286, 0.0902, 0.2054], ["O", 0.6988, 0.5349, 0.3041], ["O", 0.4922, 0.3343, 0.3445], ["Zr", 0.2824, 0.3946, 0.6018], ["O", 0.3597, 0.0236, 0.5595]]}, "structure_after_r2scan": {"lattice_angstrom": [[11.235, -0.194, 0.045], [-0.194, 11.121, 0.027], [0.045, 0.027, 11.335]], "sites_fractional": [["Tb", 0.2054, 0.9595, 0.4597], ["O", 0.1268, 0.7494, 0.903], ["O", 0.7404, 0.7939, 0.9852], ["Zr", 0.796, 0.1484, 0.4122], ["Tb", 0.4024, 0.8563, 0.2284], ["Zr", 0.5212, 0.9774, 0.486], ["Zr", 0.3678, 0.688, 0.5202], ["Tb", 0.0807, 0.2629, 0.4613], ["O", 0.8897, 0.4533, 0.1929], ["O", 0.4132, 0.2967, 0.662], ["O", 0.1703, 0.5138, 0.6848], ["Zr", 0.8506, 0.4551, 0.3757], ["O", 0.9562, 0.6106, 0.3871], ["O", 0.3761, 0.0425, 0.3104], ["O", 0.7679, 0.7311, 0.5125], ["Zr", 0.8593, 0.2484, 0.1468], ["Zr", 0.3526, 0.5937, 0.0733], ["O", 0.5392, 0.8231, 0.8302], ["Tb", 0.855, 0.6577, 0.1338], ["Zr", 0.7786, 0.4869, 0.8815], ["O", 0.8242, 0.8789, 0.7547], ["O", 0.0222, 0.9607, 0.8549], ["O", 0.2117, 0.5897, 0.4658], ["O", 0.1544, 0.8989, 0.2632], ["Zr", 0.1664, 0.852, 0.7539], ["Tb", 0.1537, 0.6974, 0.3054], ["O", 0.4561, 0.1522, 0.8751], ["O", 0.9687, 0.4386, 0.5395], ["Zr", 0.0597, 0.6103, 0.565], ["Tb", 0.5138, 0.1679, 0.2277], ["Tb", 0.0847, 0.4567, 0.1362], ["O", 0.2176, 0.4837, 0.9886], ["O", 0.8281, 0.0871, 0.2514], ["O", 0.2394, 0.5146, 0.2313], ["Tb", 0.3557, 0.3008, 0.9754], ["Tb", 0.6289, 0.7132, 0.3693], ["O", 0.0138, 0.288, 0.0528], ["Tb", 0.6636, 0.8019, 0.6781], ["O", 0.5391, 0.2927, 0.0605], ["O", 0.14, 0.1177, 0.3605], ["Tb", 0.4477, 0.9602, 0.943], ["O", 0.1235, 0.9895, 0.639], ["O", 0.3183, 0.2326, 0.1506], ["O", 0.0629, 0.7901, 0.4767], ["O", 0.9351, 0.8494, 0.0593], ["Zr", 0.0359, 0.1451, 0.9345], ["Zr", 0.8673, 0.324, 0.6718], ["O", 0.2654, 0.7556, 0.646], ["O", 0.8316, 0.1179, 0.0166], ["O", 0.0947, 0.0601, 0.0801], ["O", 0.2534, 0.3603, 0.4319], ["O", 0.7032, 0.283, 0.2413], ["Zr", 0.6342, 0.4274, 0.1534], ["O", 0.9236, 0.2852, 0.336], ["O", 0.7494, 0.3453, 0.5059], ["Zr", 0.8926, 0.8144, 0.4208], ["Tb", 0.9336, 0.0243, 0.6733], ["O", 0.5766, 0.8979, 0.3232], ["O", 0.1977, 0.2066, 0.884], ["O", 0.4869, 0.7557, 0.0727], ["O", 0.6902, 0.5619, 0.0399], ["O", 0.1747, 0.2534, 0.63], ["O", 0.7598, 0.3492, 0.0173], ["O", 0.593, 0.0446, 0.0691], ["O", 0.0152, 0.7043, 0.7115], ["O", 0.2911, 0.9517, 0.8267], ["Zr", 0.5847, 0.6898, 0.9377], ["O", 0.8003, 0.7958, 0.2681], ["Tb", 0.1328, 0.8591, 0.0662], ["Tb", 0.5544, 0.3186, 0.5214], ["O", 0.9272, 0.1891, 0.7846], ["Tb", 0.0879, 0.5611, 0.8519], ["O", 0.4427, 0.6444, 0.3408], ["Tb", 0.7644, 0.9499, 0.12], ["O", 0.9111, 0.1869, 0.5547], ["O", 0.9297, 0.4488, 0.7858], ["O", 0.5266, 0.7801, 0.5339], ["Zr", 0.3765, 0.4694, 0.3367], ["O", 0.7166, 0.3384, 0.7732], ["O", 0.9102, 0.6137, 0.9413], ["Zr", 0.9058, 0.7998, 0.8888], ["O", 0.2682, 0.7323, 0.1411], ["O", 0.6937, 0.6189, 0.7992], ["O", 0.6088, 0.1405, 0.4252], ["O", 0.6365, 0.9869, 0.6114], ["O", 0.4319, 0.5005, 0.5244], ["O", 0.3191, 0.9705, 0.0884], ["O", 0.0468, 0.6485, 0.1479], ["Tb", 0.654, 0.1969, 0.9337], ["O", 0.316, 0.8117, 0.406], ["O", 0.8641, 0.9814, 0.4721], ["Tb", 0.3037, 0.1286, 0.7224], ["O", 0.4503, 0.5582, 0.9292], ["O", 0.4622, 0.489, 0.1649], ["Zr", 0.223, 0.0852, 0.2049], ["O", 0.7029, 0.5371, 0.3024], ["O", 0.4953, 0.3378, 0.34], ["Zr", 0.2815, 0.3992, 0.6036], ["O", 0.3706, 0.0298, 0.5618]]}, "run_times": ["r²SCAN and HSE06 on the channel's crystal in our DFT code (4 atoms): 11 s on 16 vCPUs (Intel Xeon).", "melt, quench and vibrations of the glass with PET-MAD, 6 runs (99 atoms): 1,735 to 2,112 s each on 4 vCPUs (AMD EPYC).", "r²SCAN relaxation of the glass in our DFT code, 6 runs (99 atoms): 148 to 785 s each on 16 vCPUs (AMD EPYC).", "levels of the glass in our DFT code, once with HSE06 and twice with dielectric-dependent PBE0, 6 runs (99 atoms): 229 to 512 s each on 16 vCPUs (AMD EPYC, Intel Xeon).", "melt and quench of the insulator on the channel with PET-MAD, 10 runs (276 atoms): 884 to 5,832 s each on 16 vCPUs (AMD EPYC, Intel Xeon).", "r²SCAN relaxation of the stack in our DFT code, 10 runs (366 atoms): 311 to 855 s each on 16 vCPUs (AMD EPYC, Intel Xeon)."]}